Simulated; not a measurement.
{"formula": "CaZn2", "space_group": "Imma", "property": "relaxed structure and ground state", "method": {"name": "r²SCANh", "program": "dft", "in_general": "The crystal is relaxed with density functional theory in a plane-wave PAW code, using r²SCANh, a hybrid of r²SCAN with a tenth of exact exchange, with spin. DFT starts from a learned potential's guess (PET-MAD or PET-OMat) where that lies near the starting structure, and from the starting structure too where the guess goes far. A few collinear magnetic orders are tried wherever a moment survives, and the relaxation keeps the starting symmetry unless such an order lowers it. All this is at 0 K, for perfectly ordered crystals, without zero-point energy, spin–orbit coupling, a Hubbard U or long-range dispersion forces. Here r²SCAN relaxes each crystal first and searches its magnetic orders. r²SCANh then relaxes it again on a coarser k-mesh, and its energy is corrected to the usual mesh by the change that r²SCAN shows between the two. That leaves an error of about 2 meV per atom in an insulator, and up to 20 in a metal. Where both functionals give a crystal no moments and a gap of over 0.15 eV, and r²SCAN shows that the coarser mesh displaces its structure, that is corrected in the same way."}, "notes": ["r²SCANh began from r²SCAN's result, and ran on a coarser k-mesh. Its energy is corrected to the usual mesh by the change that r²SCAN shows between the two, which in a metal leaves it uncertain by 5 to 20 meV per atom."], "structure": {"cell": {"a": 4.567, "b": 7.335, "c": 7.47}, "sites": [["Ca", "4e", 0, 0.25, 0.0512], ["Zn", "8h", 0, 0.063, 0.6637]], "relaxed_in": "r²SCANh", "starting_structure": "a calculated one from the Materials Project", "before_relaxation": {"space_group": "Imma", "cell": {"a": 4.549, "b": 7.343, "c": 7.431}, "sites": [["Ca", "4e", 0, 0.25, 0.0527], ["Zn", "8h", 0, 0.0642, 0.6635]]}}, "values": {"volume_Å3_per_atom": 20.85, "density_g_per_cm3": 4.53, "formation_energy_eV_per_atom": -0.3, "band_gap_eV": 0.0, "magnetic_order": "none"}, "notes_on_the_results": {"notes": ["Relaxed CaZn₂: space group Imma, 6 atoms in the primitive cell, 20.85 Å³ per atom, 4.53 g/cm³", "Neighbours: Ca has 12 Zn at 3.11 to 3.35 Å and 4 Ca at 3.75 Å. Zn has 4 Zn (1 at 2.61, 2 at 2.62 and 1 at 2.74 Å) and 6 Ca at 3.11 to 3.35 Å.", "Formation energy: −0.300 eV per atom, from fcc Ca (space group Fm-3m) and hcp Zn (space group P6_3/mmc).", "Magnetism: no moments. No lower state with moments came from a search in r²SCAN.", "r²SCAN had relaxed the crystal to 20.61 Å³ per atom.", "Band gap (r²SCANh): none, so it is a metal."]}, "run_times": {"this_calculation": ["r²SCAN single point, 12 runs: from 5 s (6 atoms, 144 k-points) to 21 s (6 atoms, 256 k-points, spin-polarised, light settings) on 4 vCPUs, summing to 2.5 min.", "r²SCAN single point (12 atoms, 128 k-points, spin-polarised, light settings): 8 s on 16 vCPUs (AMD EPYC).", "r²SCAN relaxation (6 atoms, 320 k-points, 5 steps): 9 s on 4 vCPUs (Intel Xeon 6975P-C).", "r²SCANh relaxation (6 atoms, 144 k-points, 4 steps): 2.2 min on 16 vCPUs (AMD EPYC).", "Together these used 48 vCPU-minutes."]}}